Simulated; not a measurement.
{"material": "amorphous Sn₄₁Zn₃₉Ga₂₀ oxide", "family": "amorphous oxide semiconductors", "design": {"base": "Sn", "second": "Zn", "second_percent": 39, "third": "Ga", "third_percent": 20, "fourth": null, "fourth_percent": 0}, "nominal_atomic_percent": {"Ga": 7.97, "O": 60.16, "Sn": 16.33, "Zn": 15.54}, "method": "One cell of this glass, which learned potentials quenched from the melt and DFT then relaxed. One cell's values scatter about the glass's. Springs kept the hot anions from pairing. So fast a quench leaves more disorder than a real glass has, and the composition may really crystallise or unmix. VASP then calculated the cells in r²SCAN+rVV10 at one k-point, without spin. A cell counts as relaxed if no force is over 0.15 eV/Å. A learned potential proposes how the ions follow a strain or a field, and directions in which it slides are pinned. That can leave one cell's modulus a fifth too high. The moduli are Voigt's averages, an upper bound. Neighbours are counted within 1.32 times the cation's usual distance to its three nearest anions, and their means are over the cations. The mean bond length averages each kind of bond's median. The formation energy is from the elements' crystals and molecules, whose runs had their own cutoff and k-meshes, with no correction. The electrons' responses are plain r²SCAN's. ε∞ is from our DFT code, by perturbation theory on a 3×3×3 mesh, with the cells as VASP had relaxed them. The ions' part of κ is VASP's, with Born charges from a finite field at one k-point. The spectrum is VASP's, of independent electrons on a 3×3×3 mesh, with the empty bands raised by HSE06's shift. Tauc's line is fitted where α is 30,000 to 200,000 per cm, and no gap is given where it ends well below the cells' lowest transitions. The index is at 633 nm, from our DFT code's ε∞, with that spectrum's dispersion.", "check_against_measurements": {"summary": "Against measurements on dense films and bulk glasses of oxides and oxynitrides, this method's mean error, and its root-mean-square error in a change, were: density 1% low and 5% (45 cases); Young's modulus 18% low and 21% (29 cases); index 1% high and 3% (34 cases); dielectric constant κ 3% low and 37% (76 cases); Tauc gap 13% low and 23% (31 cases, and 1 with no value). Over amorphous materials of all sorts, they were 1% high and 2% for 50 bond lengths, and 1% high and 13% for 53 coordination numbers. No formation energy or thermal conductivity was compared. Those cases had ε∞ from VASP's finite field at one k-point, so the index and κ with our DFT code's ε∞ haven't been compared with measurements.", "properties": {"density": {"bar": "met", "least_change_taken_as_resolved": "12%"}, "Young's modulus": {"bar": "missed, with an error in a change of 21% (23% among films), against a bar of 11% and 64% for predicting no change", "least_change_taken_as_resolved": "26%"}, "refractive index": {"bar": "missed, with an error in a change of 4.1% among films, against a bar of 3.5% and 19% for predicting no change", "least_change_taken_as_resolved": "7%"}, "dielectric constant κ": {"bar": "missed, with an error in a change of 37% (45% among films), against a bar of 15% and 90% for predicting no change", "least_change_taken_as_resolved": "57%"}, "mean bond length": {"bar": "missed, with an error in a change of 2.7% among films, against a bar of 2% and 22% for predicting no change", "least_change_taken_as_resolved": "4%"}, "mean coordination number": {"bar": "missed, with an error in a change of 13% (15% among films), against a bar of 10% and 69% for predicting no change", "least_change_taken_as_resolved": "17%"}}}, "atoms_in_the_cell": {"Ga": 8, "O": 59, "Sn": 16, "Zn": 15}, "density_g_per_cm3": 5.999, "youngs_modulus_gpa": 114.339, "mean_coordination": 5.0, "mean_bond_length_angstrom": 2.0, "formation_energy_ev_per_atom": -1.754, "static_dielectric_constant": 13.746, "refractive_index": 2.067, "bulk_modulus_gpa": 109.133, "shear_modulus_gpa": 43.134, "electronic_dielectric_constant": 4.08, "hse06_gap_between_levels_at_gamma_ev": 2.673, "failures": [], "structure_from_the_learned_potential": {"cubic_cell_side_angstrom": 10.68, "positions_angstrom": {"Ga": [[2.83, 8.836, 8.509], [4.642, 10.468, 2.329], [5.049, 5.368, 2.257], [5.105, 3.729, 4.75], [0.448, 2.474, 5.762], [4.216, 9.211, 5.728], [10.288, 0.61, 0.283], [0.693, 3.73, 0.33]], "O": [[7.687, 4.785, 1.856], [1.747, 3.114, 1.802], [1.191, 6.004, 0.836], [0.206, 2.106, 10.047], [7.163, 5.199, 9.649], [4.893, 0.167, 4.182], [4.202, 6.494, 10.162], [4.668, 7.695, 4.7], [3.941, 3.186, 3.438], [0.604, 10.252, 9.775], [6.17, 9.781, 1.333], [9.818, 3.442, 1.335], [9.481, 2.161, 4.62], [5.383, 10.222, 6.769], [5.003, 1.29, 1.06], [7.491, 1.855, 7.04], [2.921, 0.632, 2.333], [8.717, 8.152, 2.067], [2.175, 5.291, 7.842], [6.707, 2.709, 4.641], [2.952, 1.493, 9.911], [10.476, 0.415, 2.122], [8.634, 10.576, 0.004], [3.635, 8.02, 7.078], [3.969, 8.694, 2.065], [2.409, 4.033, 10.145], [2.605, 9.372, 4.644], [3.965, 9.244, 9.88], [1.676, 6.729, 4.808], [7.478, 2.601, 10.332], [4.873, 4.052, 1.007], [4.493, 2.348, 6.026], [1.492, 7.681, 9.003], [1.549, 1.197, 4.747], [10.196, 4.749, 9.724], [8.778, 4.734, 4.378], [3.318, 5.848, 2.705], [7.817, 10.536, 5.202], [9.678, 7.648, 10.364], [1.098, 4.035, 4.796], [1.872, 2.568, 7.26], [1.323, 8.521, 2.373], [6.276, 0.456, 9.314], [2.276, 10.336, 7.577], [10.486, 9.863, 4.483], [6.92, 4.914, 6.636], [7.621, 7.296, 4.685], [10.635, 0.948, 7.027], [7.833, 1.378, 2.44], [8.854, 9.207, 7.726], [5.931, 5.227, 3.907], [6.073, 6.833, 1.735], [6.651, 7.649, 7.087], [10.087, 6.264, 2.999], [10.043, 6.527, 6.555], [9.947, 3.675, 6.764], [6.667, 8.187, 9.789], [4.227, 5.043, 5.997], [4.917, 3.452, 8.708]], "Sn": [[7.011, 0.881, 0.622], [3.491, 3.674, 7.389], [5.991, 6.419, 5.604], [6.148, 0.975, 5.583], [8.157, 3.523, 5.891], [8.506, 4.262, 0.06], [5.123, 8.121, 0.452], [10.597, 5.647, 4.838], [2.918, 7.637, 3.456], [1.338, 1.148, 8.653], [10.605, 7.425, 1.437], [3.439, 2.616, 0.922], [7.922, 6.467, 2.91], [2.264, 6.014, 9.836], [9.044, 0.39, 3.703], [1.364, 10.417, 3.193]], "Zn": [[6.613, 9.451, 8.209], [8.125, 8.695, 0.296], [1.095, 10.279, 6.004], [5.296, 4.837, 9.997], [8.609, 7.918, 6.282], [10.372, 8.735, 8.952], [10.524, 5.134, 7.9], [8.838, 0.318, 6.988], [7.071, 6.628, 8.565], [4.442, 0.403, 9.746], [2.274, 4.26, 3.282], [3.375, 1.569, 4.339], [6.507, 2.346, 8.644], [8.726, 3.295, 2.921], [2.707, 6.494, 6.401]]}}, "structure_relaxed_by_dft": {"cubic_cell_side_angstrom": 10.664, "positions_angstrom": {"Ga": [[2.831, 8.821, 8.498], [4.638, 10.446, 2.331], [5.054, 5.343, 2.25], [5.094, 3.729, 4.747], [0.446, 2.462, 5.754], [4.211, 9.209, 5.717], [10.276, 0.611, 0.284], [0.692, 3.72, 0.325]], "O": [[7.669, 4.787, 1.853], [1.747, 3.093, 1.791], [1.196, 6.004, 0.837], [0.198, 2.106, 10.016], [7.172, 5.196, 9.624], [4.885, 0.149, 4.192], [4.191, 6.489, 10.151], [4.663, 7.687, 4.684], [3.939, 3.185, 3.421], [0.615, 10.224, 9.767], [6.177, 9.762, 1.341], [9.8, 3.425, 1.34], [9.46, 2.133, 4.616], [5.366, 10.221, 6.783], [4.993, 1.283, 1.054], [7.485, 1.855, 7.032], [2.915, 0.625, 2.337], [8.709, 8.175, 2.092], [2.157, 5.279, 7.826], [6.696, 2.704, 4.635], [2.947, 1.497, 9.876], [10.457, 0.415, 2.128], [8.62, 10.567, 0.002], [3.646, 7.998, 7.071], [3.961, 8.674, 2.057], [2.415, 4.027, 10.122], [2.59, 9.349, 4.644], [3.957, 9.235, 9.881], [1.667, 6.716, 4.788], [7.473, 2.607, 10.32], [4.884, 4.034, 0.99], [4.475, 2.337, 6.018], [1.478, 7.667, 8.977], [1.543, 1.191, 4.74], [10.189, 4.751, 9.713], [8.763, 4.725, 4.377], [3.316, 5.831, 2.692], [7.792, 10.504, 5.203], [9.646, 7.626, 10.36], [1.096, 4.026, 4.785], [1.86, 2.565, 7.245], [1.325, 8.513, 2.363], [6.277, 0.466, 9.298], [2.292, 10.325, 7.56], [10.461, 9.828, 4.484], [6.91, 4.91, 6.633], [7.609, 7.298, 4.675], [10.619, 0.935, 7.022], [7.814, 1.375, 2.439], [8.836, 9.192, 7.722], [5.933, 5.23, 3.907], [6.071, 6.827, 1.73], [6.639, 7.65, 7.076], [10.067, 6.239, 2.979], [10.029, 6.529, 6.539], [9.934, 3.673, 6.758], [6.66, 8.175, 9.78], [4.215, 5.04, 5.992], [4.909, 3.45, 8.696]], "Sn": [[6.996, 0.89, 0.619], [3.478, 3.666, 7.382], [5.982, 6.419, 5.604], [6.135, 0.977, 5.589], [8.144, 3.518, 5.884], [8.499, 4.265, 0.071], [5.12, 8.108, 0.453], [10.577, 5.636, 4.825], [2.918, 7.619, 3.448], [1.332, 1.141, 8.632], [10.587, 7.421, 1.439], [3.44, 2.614, 0.901], [7.901, 6.47, 2.905], [2.257, 6.005, 9.819], [9.015, 0.363, 3.696], [1.357, 10.401, 3.198]], "Zn": [[6.593, 9.437, 8.208], [8.101, 8.699, 0.315], [1.096, 10.245, 6.0], [5.306, 4.847, 9.971], [8.601, 7.933, 6.254], [10.344, 8.712, 8.938], [10.527, 5.136, 7.886], [8.821, 0.319, 6.986], [7.11, 6.641, 8.552], [4.438, 0.406, 9.706], [2.264, 4.252, 3.269], [3.366, 1.567, 4.319], [6.508, 2.361, 8.634], [8.696, 3.275, 2.923], [2.695, 6.485, 6.386]]}}, "run_times": ["r²SCAN response to a field in our DFT code, 4 runs (98 to 103 atoms): 26 to 29 s each on one H100."]}